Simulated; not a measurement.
{"pair": "Ar–Co", "atomic_numbers": [18, 27], "series": ["Short-range repulsion between Ar and another atom", "Short-range repulsion between Co and another atom"], "about": "The energy of two neutral atoms as they're pushed together, over that of the separate atoms in the same method. It sets how an ion scatters and slows in plasma etching, sputtering and implantation. Each value is that of the lowest electronic state found with the nuclei at rest. A real collision can be too fast to stay in that state, and can eject electrons, and in a solid the neighbours change the last few eV.", "method": "All-electron calculations in PySCF, spin-unrestricted, with scalar relativity (spin-free X2C), Gaussian nuclei, density fitting and no spin–orbit coupling. The basis is Dyall's uncontracted all-electron triple-zeta one, to which we added even-tempered diffuse functions, and d and f functions in its gaps. It has no counterpoise correction. Of the functionals, r²SCAN is the main one, and only ωB97M-V has a term for dispersion.", "search": "At each distance r²SCAN searched the spins and the numbers of filled σ, π, δ and φ orbitals, in the like double-zeta basis, with real orbitals and the symmetry C2v. It moved one electron at a time, tried the neighbouring distances' configurations and orbitals, and tried opposite spins on the two atoms. The other methods ranked up to twelve of its configurations within 2 eV of its lowest, in that basis. Its own lowest few and each of theirs were then run in the triple-zeta basis, where each method gives its lowest. They all start from r²SCAN's orbitals, so they can miss a state that it puts higher or lacks, as where Hartree–Fock would part the two spins further, or slide into another of the same symmetry. No solution's stability was tested, so one may be a saddle point, and too high. For each free atom, up to eight within 2 eV were run in every method. A d-block atom was also run from every high-spin filling of its s and d orbitals, and of their hybrids. Under about 100 eV, Hartree–Fock then made a like search of its own for the pair, and gives the lower of its two results. MP2 and CCSD(T) weren't run on that search's states.", "correlated_methods": "CCSD(T) is unrestricted MP2 in the triple-zeta basis, plus the difference between CCSD(T) and MP2 in the double-zeta one, without its highest empty orbitals. For the pair it's the lowest over the configurations that are lowest in r²SCAN, ωB97M-V or MP2. A run with an amplitude over 0.6 has broken down, and isn't counted, for the pair or for an atom. CCSD(T) also needs the same Hartree–Fock determinant in both bases. So under 100 eV it isn't given where a jump in the difference between their MP2 correlation energies suggests otherwise, as at about 0.2% of points. MP2 and CCSD(T) correlate the outer 33 of the 45 electrons, and are given only at distances where a gap still lies between those and the rest. In MP2 tests of four heavy pairs that freeze shallow shells, that raised the repulsion by up to 4% at 20 to 110 eV, and by up to 16% at a few eV.", "formulas": "ZBL, Kr–C and Molière aren't calculations of this pair. They're the general screened Coulomb formulas that simulators of sputtering and implantation use, with the last two on Firsov's screening length, as in SDTrimSP's manual (Mutzke et al., report IPP 2019-02).", "numerical_checks": "A sample of 89 pairs was searched again, about twice as widely. Atoms with open d shells are the hardest to search, and there is one such atom in 39 of those pairs, and two in 14. Of the sample's 1845 distances, the second search was over 0.05 eV lower at 5 (at worst by 0.08 eV, for Mg–La at 2.2 Å, or 4% of its energy of 2.11 eV), and the first at 4 (at worst by 0.12 eV, for Br–Zr at 2 Å, or 7.1% of its energy of -1.67 eV). At 24 test geometries of 12 pairs, a much finer grid, exact integrals on the same density, and dropping fewer nearly dependent functions each moved r²SCAN's repulsion by at most 0.004 eV, and at most 0.7%.", "lab_check": "This sort of pair hasn't been checked against measurements, which we have only for pairs of noble gases. Pairs of noble gases missed our check against 26 curves of 14 pairs, which were fitted to the scattering of fast beams between 1954 and 1974, and mostly come from one review (Leonas, Sov. Phys. Usp. 15, 266 (1973)). At the middles of those curves, from 0.4 to 78 eV, r²SCAN's closest approach is off by a mean 5.4% (the mark was 5%, the signed mean is +3.7% and the worst 13%), CCSD(T)'s by 5.4% and the ZBL formula's by 9.7%. In its changes between pairs, of a mean 0.61 Å, r²SCAN is off by 21% (the mark was a third), with the right sign in 219 of the 222 over 0.1 Å.", "doubts": ["CCSD(T) puts the free Co atom's configuration that is lowest in r²SCAN 0.6 eV over another. So the two methods' curves end in unlike atoms, and r²SCAN's last few eV are less sure, as are the formulas' errors against them.", "Some of these results are doubtful; see the notes after them."], "free_atoms_in_r²SCAN": {"Ar": {"spin": 0, "highest_filled_level_eV": -10.71}, "Co": {"spin": 3, "highest_filled_level_eV": -4.22}}, "energies_eV": [{"distance_Å": 0.2, "r²SCAN": 9216.0, "LDA": 9197.2, "PBE0": 9212.5, "ωB97M-V": 9217.2, "Hartree–Fock": 9224.4, "MP2": 9218.9, "CCSD(T)": 9219.2, "ZBL": 9039.4, "Kr–C": 9159.3, "Molière": 8865.2}, {"distance_Å": 0.25, "r²SCAN": 5755.8, "LDA": 5741.0, "PBE0": 5752.8, "ωB97M-V": 5756.8, "Hartree–Fock": 5760.5, "MP2": 5756.8, "CCSD(T)": 5756.8, "ZBL": 5613.7, "Kr–C": 5760.6, "Molière": 5674.8}, {"distance_Å": 0.3, "r²SCAN": 3740.4, "LDA": 3727.3, "PBE0": 3739.0, "ωB97M-V": 3742.2, "Hartree–Fock": 3748.6, "MP2": 3742.3, "CCSD(T)": 3743.1, "ZBL": 3687.2, "Kr–C": 3832.6, "Molière": 3876.7}, {"distance_Å": 0.35, "r²SCAN": 2504.7, "LDA": 2493.6, "PBE0": 2503.1, "ωB97M-V": 2506.1, "Hartree–Fock": 2510.5, "MP2": 2505.7, "CCSD(T)": 2506.3, "ZBL": 2524.3, "Kr–C": 2653.1, "Molière": 2772.6}, {"distance_Å": 0.4, "r²SCAN": 1740.2, "LDA": 1730.6, "PBE0": 1738.8, "ωB97M-V": 1741.5, "Hartree–Fock": 1744.8, "MP2": 1740.8, "CCSD(T)": 1741.4, "ZBL": 1785.2, "Kr–C": 1892.3, "Molière": 2049.7}, {"distance_Å": 0.45, "r²SCAN": 1255.2, "LDA": 1246.9, "PBE0": 1254.1, "ωB97M-V": 1256.5, "Hartree–Fock": 1259.4, "MP2": 1255.8, "CCSD(T)": 1256.3, "ZBL": 1295.9, "Kr–C": 1382.2, "Molière": 1552.6}, {"distance_Å": 0.5, "r²SCAN": 935.0, "LDA": 928.0, "PBE0": 934.3, "ωB97M-V": 936.4, "Hartree–Fock": 939.4, "MP2": 935.7, "CCSD(T)": 936.2, "ZBL": 961.2, "Kr–C": 1029.5, "Molière": 1197.6}, {"distance_Å": 0.6, "r²SCAN": 522.9, "LDA": 517.4, "PBE0": 522.9, "ωB97M-V": 524.5, "Hartree–Fock": 529.1, "MP2": 522.6, "CCSD(T)": 524.2, "ZBL": 556.5, "Kr–C": 598.9, "Molière": 740.7}, {"distance_Å": 0.7, "r²SCAN": 285.4, "LDA": 281.1, "PBE0": 285.7, "ωB97M-V": 286.8, "Hartree–Fock": 291.2, "MP2": 284.4, "CCSD(T)": 286.3, "ZBL": 339.3, "Kr–C": 366.3, "Molière": 474.5}, {"distance_Å": 0.8, "r²SCAN": 163.7, "LDA": 159.9, "PBE0": 164.1, "ωB97M-V": 165.1, "Hartree–Fock": 169.9, "MP2": 162.4, "CCSD(T)": 164.6, "ZBL": 215.0, "Kr–C": 232.7, "Molière": 311.2}, {"distance_Å": 0.9, "r²SCAN": 100.1, "LDA": 96.55, "PBE0": 100.5, "ωB97M-V": 101.4, "Hartree–Fock": 106.8, "MP2": 98.51, "CCSD(T)": 101.0, "ZBL": 140.4, "Kr–C": 152.3, "Molière": 207.6}, {"distance_Å": 1.0, "r²SCAN": 64.65, "LDA": 61.37, "PBE0": 65.08, "ωB97M-V": 65.8, "Hartree–Fock": 71.79, "MP2": 62.73, "CCSD(T)": 65.57, "ZBL": 93.86, "Kr–C": 102.1, "Molière": 140.3}, {"distance_Å": 1.1, "r²SCAN": 42.12, "LDA": 39.1, "PBE0": 42.72, "ωB97M-V": 43.4, "Hartree–Fock": 49.61, "MP2": 40.58, "CCSD(T)": 43.18, "ZBL": 64.03, "Kr–C": 69.64, "Molière": 95.82}, {"distance_Å": 1.2, "r²SCAN": 27.68, "LDA": 24.89, "PBE0": 28.28, "ωB97M-V": 28.88, "Hartree–Fock": 34.63, "MP2": 26.14, "CCSD(T)": 28.73, "ZBL": 44.45, "Kr–C": 48.2, "Molière": 65.98}, {"distance_Å": 1.3, "r²SCAN": 17.96, "LDA": 15.61, "PBE0": 18.48, "ωB97M-V": 18.93, "Hartree–Fock": 24.62, "MP2": 16.58, "CCSD(T)": 18.91, "ZBL": 31.34, "Kr–C": 33.75, "Molière": 45.76}, {"distance_Å": 1.4, "r²SCAN": 11.47, "LDA": 9.391, "PBE0": 12.0, "ωB97M-V": 12.36, "Hartree–Fock": 17.46, "MP2": 11.21, "CCSD(T)": 12.48, "ZBL": 22.42, "Kr–C": 23.85, "Molière": 31.92}, {"distance_Å": 1.5, "r²SCAN": 7.322, "LDA": 5.414, "PBE0": 7.836, "ωB97M-V": 8.107, "Hartree–Fock": 12.41, "MP2": 6.783, "CCSD(T)": 8.387, "ZBL": 16.25, "Kr–C": 16.97, "Molière": 22.38}, {"distance_Å": 1.6, "r²SCAN": 4.71, "LDA": 2.983, "PBE0": 5.209, "ωB97M-V": 5.407, "Hartree–Fock": 9.025, "MP2": 5.285, "CCSD(T)": 5.653, "ZBL": 11.92, "Kr–C": 12.16, "Molière": 15.76}, {"distance_Å": 1.8, "r²SCAN": 2.044, "LDA": 0.775, "PBE0": 2.468, "ωB97M-V": 2.615, "Hartree–Fock": 4.984, "MP2": 2.35, "CCSD(T)": 2.796, "ZBL": 6.627, "Kr–C": 6.328, "Molière": 7.909}, {"distance_Å": 2.0, "r²SCAN": 0.829, "LDA": 0.375, "PBE0": 1.243, "ωB97M-V": 1.458, "Hartree–Fock": 2.884, "MP2": 1.063, "CCSD(T)": 1.686, "ZBL": 3.828, "Kr–C": 3.344, "Molière": 4.017}, {"distance_Å": 2.2, "r²SCAN": 0.323, "LDA": -0.003, "PBE0": 0.701, "ωB97M-V": 0.889, "Hartree–Fock": 1.793, "MP2": 0.422, "CCSD(T)": 0.95, "ZBL": 2.283, "Kr–C": 1.787, "Molière": 2.061}, {"distance_Å": 2.4, "r²SCAN": 0.126, "LDA": -0.115, "PBE0": 0.471, "ωB97M-V": 0.649, "Hartree–Fock": 1.17, "MP2": 0.227, "CCSD(T)": 0.721, "ZBL": 1.398, "Kr–C": 0.963, "Molière": 1.066}, {"distance_Å": 2.6, "r²SCAN": 0.046, "LDA": -0.134, "PBE0": 0.358, "ωB97M-V": 0.439, "Hartree–Fock": 0.78, "MP2": 0.132, "CCSD(T)": 0.5, "ZBL": 0.873, "Kr–C": 0.523, "Molière": 0.556}, {"distance_Å": 2.8, "r²SCAN": 0.012, "LDA": -0.124, "PBE0": 0.259, "ωB97M-V": 0.268, "Hartree–Fock": 0.521, "MP2": 0.075, "CCSD(T)": 0.317, "ZBL": 0.555, "Kr–C": 0.286, "Molière": 0.291}], "closest_approach": {"about": "The turning point of a head-on collision with that energy in the centre-of-mass frame, by interpolating each method's energies.", "values": [{"energy_eV": 1, "distance_Å": {"r²SCAN": 1.959, "LDA": 1.755, "PBE0": 2.07, "ωB97M-V": 2.145, "Hartree–Fock": 2.477, "MP2": 2.014, "CCSD(T)": 2.176, "ZBL": 2.542, "Kr–C": 2.388, "Molière": 2.42}, "formulas'_errors_in_%_of_r²SCAN's_distance": {"ZBL": 29.7, "Kr–C": 21.9, "Molière": 23.5}, "of_the_methods_but_Hartree–Fock": {"spread_in_%_of_r²SCAN's_distance": 21.5, "against_ZBL": "all stop the atoms closer together"}}, {"energy_eV": 3, "distance_Å": {"r²SCAN": 1.708, "LDA": 1.599, "PBE0": 1.746, "ωB97M-V": 1.759, "Hartree–Fock": 1.985, "MP2": 1.742, "CCSD(T)": 1.777, "ZBL": 2.093, "Kr–C": 2.034, "Molière": 2.087}, "formulas'_errors_in_%_of_r²SCAN's_distance": {"ZBL": 22.5, "Kr–C": 19.1, "Molière": 22.2}, "of_the_methods_but_Hartree–Fock": {"spread_in_%_of_r²SCAN's_distance": 10.4, "against_ZBL": "all stop the atoms closer together"}}, {"energy_eV": 10, "distance_Å": {"r²SCAN": 1.431, "LDA": 1.388, "PBE0": 1.442, "ωB97M-V": 1.45, "Hartree–Fock": 1.567, "MP2": 1.423, "CCSD(T)": 1.455, "ZBL": 1.658, "Kr–C": 1.659, "Molière": 1.732}, "formulas'_errors_in_%_of_r²SCAN's_distance": {"ZBL": 15.9, "Kr–C": 16.0, "Molière": 21.0}, "of_the_methods_but_Hartree–Fock": {"spread_in_%_of_r²SCAN's_distance": 4.7, "against_ZBL": "all stop the atoms closer together"}}, {"energy_eV": 30, "distance_Å": {"r²SCAN": 1.181, "LDA": 1.159, "PBE0": 1.186, "ωB97M-V": 1.191, "Hartree–Fock": 1.242, "MP2": 1.169, "CCSD(T)": 1.189, "ZBL": 1.313, "Kr–C": 1.334, "Molière": 1.417}, "formulas'_errors_in_%_of_r²SCAN's_distance": {"ZBL": 11.2, "Kr–C": 12.9, "Molière": 20.0}, "of_the_methods_but_Hartree–Fock": {"spread_in_%_of_r²SCAN's_distance": 2.7, "against_ZBL": "all stop the atoms closer together"}}, {"energy_eV": 100, "distance_Å": {"r²SCAN": 0.9, "LDA": 0.893, "PBE0": 0.901, "ωB97M-V": 0.903, "Hartree–Fock": 0.916, "MP2": 0.897, "CCSD(T)": 0.902, "ZBL": 0.984, "Kr–C": 1.005, "Molière": 1.089}, "formulas'_errors_in_%_of_r²SCAN's_distance": {"ZBL": 9.3, "Kr–C": 11.7, "Molière": 20.9}, "of_the_methods_but_Hartree–Fock": {"spread_in_%_of_r²SCAN's_distance": 1.1, "against_ZBL": "all stop the atoms closer together"}}, {"energy_eV": 300, "distance_Å": {"r²SCAN": 0.691, "LDA": 0.689, "PBE0": 0.692, "ωB97M-V": 0.692, "Hartree–Fock": 0.695, "MP2": 0.691, "CCSD(T)": 0.692, "ZBL": 0.726, "Kr–C": 0.743, "Molière": 0.809}, "formulas'_errors_in_%_of_r²SCAN's_distance": {"ZBL": 5.0, "Kr–C": 7.5, "Molière": 17.0}, "of_the_methods_but_Hartree–Fock": {"spread_in_%_of_r²SCAN's_distance": 0.5, "against_ZBL": "all stop the atoms closer together"}}, {"energy_eV": 1000, "distance_Å": {"r²SCAN": 0.4885, "LDA": 0.4873, "PBE0": 0.4884, "ωB97M-V": 0.4888, "Hartree–Fock": 0.4893, "MP2": 0.4887, "CCSD(T)": 0.4887, "ZBL": 0.4932, "Kr–C": 0.505, "Molière": 0.536}, "formulas'_errors_in_%_of_r²SCAN's_distance": {"ZBL": 1.0, "Kr–C": 3.4, "Molière": 9.8}, "of_the_methods_but_Hartree–Fock": {"spread_in_%_of_r²SCAN's_distance": 0.3, "against_ZBL": "all stop the atoms closer together"}}, {"energy_eV": 3000, "distance_Å": {"r²SCAN": 0.327, "LDA": 0.3265, "PBE0": 0.3269, "ωB97M-V": 0.327, "Hartree–Fock": 0.3273, "MP2": 0.327, "CCSD(T)": 0.3271, "ZBL": 0.3266, "Kr–C": 0.3328, "Molière": 0.3377}, "formulas'_errors_in_%_of_r²SCAN's_distance": {"ZBL": -0.1, "Kr–C": 1.8, "Molière": 3.3}, "of_the_methods_but_Hartree–Fock": {"spread_in_%_of_r²SCAN's_distance": 0.2, "against_ZBL": "they disagree on the sign"}}]}, "momentum_transfer_cross_section": {"about": "The classical scattering integral of 1 − cos θ over the impact area, at that energy in the centre-of-mass frame, by our own quadrature. A calculated curve counts only where it's positive, so the pair's attraction is left out. The nuclear stopping is the energy that the moving atom loses to one at rest, integrated over the impact area, and so is that area times half its loss in a head-on collision. It's for the elements' mean masses, and leaves out electronic stopping.", "values": [{"energy_eV": 100, "area_Å²": {"r²SCAN": 3.04, "LDA": 2.98, "PBE0": 3.04, "ωB97M-V": 3.06, "MP2": 2.99, "CCSD(T)": 3.05, "ZBL": 3.64, "Kr–C": 3.8, "Molière": 4.41}, "formulas'_errors_in_%_of_r²SCAN's_area": {"ZBL": 19.8, "Kr–C": 25.1, "Molière": 45.0}, "nuclear_stopping": {"Ar on Co": {"energy_in_the_laboratory_eV": 168, "eV_Å²": {"r²SCAN": 246.0, "ZBL": 294.0}}, "Co on Ar": {"energy_in_the_laboratory_eV": 248, "eV_Å²": {"r²SCAN": 362.0, "ZBL": 434.0}}}}, {"energy_eV": 300, "area_Å²": {"r²SCAN": 1.79, "LDA": 1.78, "PBE0": 1.79, "ωB97M-V": 1.8, "MP2": 1.79, "CCSD(T)": 1.79, "ZBL": 2.06, "Kr–C": 2.15, "Molière": 2.55}, "formulas'_errors_in_%_of_r²SCAN's_area": {"ZBL": 14.6, "Kr–C": 20.1, "Molière": 42.4}, "nuclear_stopping": {"Ar on Co": {"energy_in_the_laboratory_eV": 503, "eV_Å²": {"r²SCAN": 435.0, "ZBL": 498.0}}, "Co on Ar": {"energy_in_the_laboratory_eV": 743, "eV_Å²": {"r²SCAN": 641.0, "ZBL": 735.0}}}}, {"energy_eV": 1000, "area_Å²": {"r²SCAN": 0.958, "LDA": 0.953, "PBE0": 0.957, "ωB97M-V": 0.958, "MP2": 0.958, "CCSD(T)": 0.958, "ZBL": 0.994, "Kr–C": 1.04, "Molière": 1.21}, "formulas'_errors_in_%_of_r²SCAN's_area": {"ZBL": 3.8, "Kr–C": 8.9, "Molière": 26.6}, "nuclear_stopping": {"Ar on Co": {"energy_in_the_laboratory_eV": 1678, "eV_Å²": {"r²SCAN": 774.0, "ZBL": 803.0}}, "Co on Ar": {"energy_in_the_laboratory_eV": 2475, "eV_Å²": {"r²SCAN": 1140.0, "ZBL": 1180.0}}}}, {"energy_eV": 3000, "area_Å²": {"r²SCAN": 0.456, "LDA": 0.454, "PBE0": 0.455, "ωB97M-V": 0.456, "MP2": 0.456, "CCSD(T)": 0.456, "ZBL": 0.461, "Kr–C": 0.482, "Molière": 0.521}, "formulas'_errors_in_%_of_r²SCAN's_area": {"ZBL": 1.1, "Kr–C": 5.7, "Molière": 14.3}, "nuclear_stopping": {"Ar on Co": {"energy_in_the_laboratory_eV": 5034, "eV_Å²": {"r²SCAN": 1100.0, "ZBL": 1120.0}}, "Co on Ar": {"energy_in_the_laboratory_eV": 7426, "eV_Å²": {"r²SCAN": 1630.0, "ZBL": 1650.0}}}}]}, "electronic_states": {"about": "In r²SCAN. The screening is the energy as a share of the bare nuclei's repulsion. The spin is the excess of electrons with one spin over those with the other, or 2S. Where S² is well over S(S + 1), the determinant mixes several spin states, and its spin needn't be the true ground state's. Other methods' spins are given where their lowest configuration's differs. A dipole is positive if the second atom's end is. The next configuration's energy is over the lowest's, and is given only where one that was run lies within 1 eV. It has to differ in its numbers of σ, π, δ or φ electrons, or of doubly filled orbitals.", "values": [{"distance_Å": 0.2, "screening": 0.263, "electrons": "21 σ, 20 π, 4 δ", "spin": 1, "S²": 0.75, "highest_filled_level_eV": -4.14, "dipole_D": 1.23, "starts_tried": 7}, {"distance_Å": 0.25, "screening": 0.206, "electrons": "21 σ, 20 π, 4 δ", "spin": 1, "S²": 0.75, "highest_filled_level_eV": -4.12, "dipole_D": 0.95, "starts_tried": 8}, {"distance_Å": 0.3, "screening": 0.16, "electrons": "20 σ, 21 π, 4 δ", "spin": 1, "S²": 0.77, "highest_filled_level_eV": -2.91, "dipole_D": -4.46, "starts_tried": 14}, {"distance_Å": 0.35, "screening": 0.125, "electrons": "20 σ, 21 π, 4 δ", "spin": 1, "S²": 0.76, "highest_filled_level_eV": -2.54, "dipole_D": -3.33, "starts_tried": 8}, {"distance_Å": 0.4, "screening": 0.0995, "electrons": "20 σ, 21 π, 4 δ", "spin": 1, "S²": 0.76, "highest_filled_level_eV": -2.33, "dipole_D": -3.22, "starts_tried": 8}, {"distance_Å": 0.45, "screening": 0.0807, "electrons": "20 σ, 21 π, 4 δ", "spin": 1, "S²": 0.76, "highest_filled_level_eV": -2.15, "dipole_D": -3.1, "next_configuration_eV": 0.81, "starts_tried": 8}, {"distance_Å": 0.5, "screening": 0.0668, "electrons": "20 σ, 21 π, 4 δ", "spin": 1, "S²": 0.76, "highest_filled_level_eV": -2.01, "dipole_D": -2.67, "next_configuration_eV": 0.25, "starts_tried": 8}, {"distance_Å": 0.6, "screening": 0.0448, "electrons": "21 σ, 20 π, 4 δ", "spin": 1, "S²": 0.75, "highest_filled_level_eV": -4.65, "dipole_D": 0.08, "starts_tried": 6}, {"distance_Å": 0.7, "screening": 0.0285, "electrons": "21 σ, 20 π, 4 δ", "spin": 1, "S²": 0.75, "highest_filled_level_eV": -4.82, "dipole_D": -0.35, "starts_tried": 6}, {"distance_Å": 0.8, "screening": 0.0187, "electrons": "21 σ, 20 π, 4 δ", "spin": 1, "S²": 0.76, "highest_filled_level_eV": -5.06, "dipole_D": 0.07, "starts_tried": 6}, {"distance_Å": 0.9, "screening": 0.0129, "electrons": "21 σ, 20 π, 4 δ", "spin": 1, "S²": 0.76, "highest_filled_level_eV": -5.82, "dipole_D": 1.35, "starts_tried": 7}, {"distance_Å": 1.0, "screening": 0.00924, "electrons": "22 σ, 19 π, 4 δ", "spin": 1, "S²": 0.75, "highest_filled_level_eV": -5.88, "dipole_D": 1.47, "next_configuration_eV": 0.02, "starts_tried": 8}, {"distance_Å": 1.1, "screening": 0.00662, "electrons": "22 σ, 19 π, 4 δ", "spin": 1, "S²": 0.75, "highest_filled_level_eV": -5.24, "dipole_D": 1.75, "next_configuration_eV": 0.94, "starts_tried": 10}, {"distance_Å": 1.2, "screening": 0.00475, "electrons": "22 σ, 19 π, 4 δ", "spin": 1, "S²": 0.76, "highest_filled_level_eV": -4.79, "dipole_D": 1.65, "next_configuration_eV": 0.24, "starts_tried": 17}, {"distance_Å": 1.3, "screening": 0.00334, "electrons": "22 σ, 20 π, 3 δ", "spin": 1, "S²": 0.76, "highest_filled_level_eV": -4.92, "dipole_D": 1.65, "next_configuration_eV": 0.22, "starts_tried": 17}, {"distance_Å": 1.4, "screening": 0.0023, "electrons": "22 σ, 20 π, 3 δ", "spin": 1, "S²": 0.76, "highest_filled_level_eV": -4.54, "dipole_D": 1.21, "spin_in_other_methods": {"Hartree–Fock": 3}, "next_configuration_eV": 0.47, "starts_tried": 14}, {"distance_Å": 1.5, "screening": 0.00157, "electrons": "22 σ, 20 π, 3 δ", "spin": 1, "S²": 0.79, "highest_filled_level_eV": -4.27, "dipole_D": 0.66, "spin_in_other_methods": {"Hartree–Fock": 3}, "next_configuration_eV": 0.58, "starts_tried": 14}, {"distance_Å": 1.6, "screening": 0.00108, "electrons": "22 σ, 20 π, 3 δ", "spin": 1, "S²": 0.89, "highest_filled_level_eV": -4.13, "dipole_D": -0.03, "spin_in_other_methods": {"Hartree–Fock": 3}, "next_configuration_eV": 0.54, "starts_tried": 14}, {"distance_Å": 1.8, "screening": 0.000526, "electrons": "22 σ, 20 π, 3 δ", "spin": 1, "S²": 1.31, "highest_filled_level_eV": -4.04, "dipole_D": -1.55, "spin_in_other_methods": {"Hartree–Fock": 3}, "next_configuration_eV": 0.08, "starts_tried": 18}, {"distance_Å": 2.0, "screening": 0.000237, "electrons": "23 σ, 19 π, 3 δ", "spin": 3, "S²": 3.76, "highest_filled_level_eV": -4.04, "dipole_D": -2.95, "next_configuration_eV": 0.11, "starts_tried": 24}, {"distance_Å": 2.2, "screening": 0.000102, "electrons": "23 σ, 19 π, 3 δ", "spin": 3, "S²": 3.76, "highest_filled_level_eV": -4.11, "dipole_D": -2.61, "next_configuration_eV": 0.07, "starts_tried": 24}, {"distance_Å": 2.4, "screening": 4.31e-05, "electrons": "23 σ, 19 π, 3 δ", "spin": 3, "S²": 3.76, "highest_filled_level_eV": -4.01, "dipole_D": -2.19, "next_configuration_eV": 0.06, "starts_tried": 25}, {"distance_Å": 2.6, "screening": 1.71e-05, "electrons": "23 σ, 19 π, 3 δ", "spin": 3, "S²": 3.76, "highest_filled_level_eV": -3.98, "dipole_D": -1.75, "next_configuration_eV": 0.05, "starts_tried": 25}, {"distance_Å": 2.8, "screening": 4.65e-06, "electrons": "23 σ, 19 π, 3 δ", "spin": 3, "S²": 3.76, "highest_filled_level_eV": -4.01, "dipole_D": -1.34, "next_configuration_eV": 0.05, "starts_tried": 26}]}, "convergence_with_the_basis": [{"distance_Å": 0.35, "r²SCAN_eV": {"double_zeta": 2536.2, "triple_zeta": 2504.7, "quadruple_zeta": 2502.9}, "triple_over_quadruple_in_%": 0.1}, {"distance_Å": 0.7, "r²SCAN_eV": {"double_zeta": 290.2, "triple_zeta": 285.4, "quadruple_zeta": 285.1}, "triple_over_quadruple_in_%": 0.1}, {"distance_Å": 1.2, "r²SCAN_eV": {"double_zeta": 28.85, "triple_zeta": 27.68, "quadruple_zeta": 27.61}, "triple_over_quadruple_in_%": 0.3}, {"distance_Å": 1.8, "r²SCAN_eV": {"double_zeta": 2.158, "triple_zeta": 2.044, "quadruple_zeta": 2.038}, "triple_over_quadruple_in_%": 0.3}], "against_VASP": {"about": "How close VASP's PAW files can come. These are other runs than those above: r²SCAN without spin and with Fermi smearing of 0.3 eV, for the pair and its atoms, so that both codes treat spin and occupations alike. The values are free energies. VASP had its PBE-made files, a cubic box of 11 Å and the stated cutoff. Its error is against PySCF with all electrons, and includes those of its frozen cores, its overlapping spheres, its cutoff and its box, and that of PySCF's basis. The box's reached 3.5% in tests with Cs, at 3 eV. VASP's error is given as a percentage only where the all-electron repulsion is over 3 eV. A null is a run that didn't converge or finish, as VASP's may not where its spheres overlap far.", "values": [{"distance_Å": 0.8, "all_electrons_eV": 162.2, "VASP_eV": {"Ar and Co at 400 eV": 121.2, "Ar and Co_pv at 400 eV": 147.9, "Ar_GW and Co_sv_GW at 900 eV": 155.7}, "error_in_%": {"Ar and Co at 400 eV": -25.3, "Ar and Co_pv at 400 eV": -8.8, "Ar_GW and Co_sv_GW at 900 eV": -4.0}}, {"distance_Å": 0.9, "all_electrons_eV": 98.57, "VASP_eV": {"Ar and Co at 400 eV": 86.09, "Ar and Co_pv at 400 eV": 99.04, "Ar_GW and Co_sv_GW at 900 eV": 93.82}, "error_in_%": {"Ar and Co at 400 eV": -12.7, "Ar and Co_pv at 400 eV": 0.5, "Ar_GW and Co_sv_GW at 900 eV": -4.8}}, {"distance_Å": 1.0, "all_electrons_eV": 62.72, "VASP_eV": {"Ar and Co at 400 eV": 62.72, "Ar and Co_pv at 400 eV": 68.59, "Ar_GW and Co_sv_GW at 900 eV": 61.05}, "error_in_%": {"Ar and Co at 400 eV": 0.0, "Ar and Co_pv at 400 eV": 9.4, "Ar_GW and Co_sv_GW at 900 eV": -2.7}}, {"distance_Å": 1.1, "all_electrons_eV": 40.3, "VASP_eV": {"Ar and Co at 400 eV": 43.78, "Ar and Co_pv at 400 eV": 46.24, "Ar_GW and Co_sv_GW at 900 eV": 41.04}, "error_in_%": {"Ar and Co at 400 eV": 8.6, "Ar and Co_pv at 400 eV": 14.7, "Ar_GW and Co_sv_GW at 900 eV": 1.8}}, {"distance_Å": 1.2, "all_electrons_eV": 25.82, "VASP_eV": {"Ar and Co at 400 eV": 28.69, "Ar and Co_pv at 400 eV": 29.8, "Ar_GW and Co_sv_GW at 900 eV": 27.2}, "error_in_%": {"Ar and Co at 400 eV": 11.1, "Ar and Co_pv at 400 eV": 15.4, "Ar_GW and Co_sv_GW at 900 eV": 5.3}}, {"distance_Å": 1.3, "all_electrons_eV": 16.27, "VASP_eV": {"Ar and Co at 400 eV": 18.0, "Ar and Co_pv at 400 eV": 18.42, "Ar_GW and Co_sv_GW at 900 eV": 17.34}, "error_in_%": {"Ar and Co at 400 eV": 10.6, "Ar and Co_pv at 400 eV": 13.2, "Ar_GW and Co_sv_GW at 900 eV": 6.6}}, {"distance_Å": 1.4, "all_electrons_eV": 10.0, "VASP_eV": {"Ar and Co at 400 eV": 10.95, "Ar and Co_pv at 400 eV": 11.01, "Ar_GW and Co_sv_GW at 900 eV": 10.57}, "error_in_%": {"Ar and Co at 400 eV": 9.5, "Ar and Co_pv at 400 eV": 10.1, "Ar_GW and Co_sv_GW at 900 eV": 5.7}}, {"distance_Å": 1.5, "all_electrons_eV": 5.979, "VASP_eV": {"Ar and Co at 400 eV": 6.485, "Ar and Co_pv at 400 eV": 6.438, "Ar_GW and Co_sv_GW at 900 eV": 6.201}, "error_in_%": {"Ar and Co at 400 eV": 8.5, "Ar and Co_pv at 400 eV": 7.7, "Ar_GW and Co_sv_GW at 900 eV": 3.7}}, {"distance_Å": 1.6, "all_electrons_eV": 3.463, "VASP_eV": {"Ar and Co at 400 eV": 3.742, "Ar and Co_pv at 400 eV": 3.701, "Ar_GW and Co_sv_GW at 900 eV": 3.534}, "error_in_%": {"Ar and Co at 400 eV": 8.1, "Ar and Co_pv at 400 eV": 6.9, "Ar_GW and Co_sv_GW at 900 eV": 2.1}}, {"distance_Å": 1.8, "all_electrons_eV": 1.044, "VASP_eV": {"Ar and Co at 400 eV": 1.134, "Ar and Co_pv at 400 eV": 1.13, "Ar_GW and Co_sv_GW at 900 eV": 1.046}}, {"distance_Å": 2.0, "all_electrons_eV": 0.274, "VASP_eV": {"Ar and Co at 400 eV": 0.306, "Ar and Co_pv at 400 eV": 0.305, "Ar_GW and Co_sv_GW at 900 eV": 0.268}}]}, "notes_on_the_results": {"doubts": ["At 0.3, 1.4, 1.5, 1.6, 2.4 Å a coupled-cluster amplitude is over 0.25, so one determinant describes the pair poorly, and MP2 and CCSD(T) are less sure there.", "At 1.3, 1.5 Å MP2 is over 1.5 eV and over 10% from CCSD(T), so its second order isn't enough there."]}, "run_times": ["a free atom's levels in PySCF, in r²SCAN and then Hartree–Fock, to choose its frozen core, 2 runs (1 atoms): 3 to 7 s each on 16 vCPUs (AMD EPYC).", "all-electron runs of a free atom in PySCF: a search of its configurations in r²SCAN, and then LDA, PBE0, ωB97M-V, Hartree–Fock, MP2 and CCSD(T), 2 runs (1 atoms): 12 to 148 s each on 16 vCPUs (AMD EPYC).", "all-electron runs of the pair at each distance in PySCF: a search of its configurations in r²SCAN, and then LDA, PBE0, ωB97M-V, Hartree–Fock, MP2 and CCSD(T) (2 atoms): 1,999 s on 32 vCPUs (AMD EPYC).", "a search of the pair's configurations, in all-electron Hartree–Fock in PySCF (2 atoms): 896 s on 16 vCPUs (AMD EPYC).", "all-electron runs of a free atom in PySCF, from each high-spin filling of its s and d orbitals: r²SCAN, LDA, PBE0, ωB97M-V, Hartree–Fock, MP2 and CCSD(T) (1 atoms): 153 s on 16 vCPUs (Intel Xeon).", "all-electron r²SCAN single points without spin in PySCF, of the pair and its atoms (2 atoms): 90 s on 16 vCPUs (AMD EPYC)."]}